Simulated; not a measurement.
{"formula": "K3VO3S", "space_group": "P2_1/m", "property": "point defect", "of": {"defect": "Mo on V's site"}, "method": {"name": "DD-RSH-CAM supercell at one k-point, with the atoms held where r²SCAN left them after a search in PBEsol, and corrected for its size", "program": "VASP 6.6.1, with our DFT code for the band gap and the permittivities, and pydefect 0.10.1 for the correction", "known_error": "Seventeen donors' levels were 0.19 eV from measured ones on average, but the six deeper than 0.1 eV were 0.4 off and the worst 1.7."}, "notes": ["Charges from +1 to −1 were calculated, in a supercell of 64 atoms whose images lie 11.3 Å apart. There, at one mean-value k-point, away from Γ, VASP relaxed ten defect structures with PBEsol, and then, with r²SCAN, the best at each charge that the defect held. A relaxation stops, often at its first step in the second functional, once it is predicted to gain under 4 meV more in the first or 8 meV in the second, and that gain is counted. One that runs out of steps may have up to 50 meV left. The size correction (after Kumagai and Oba) uses a static permittivity of 5.9 to 7.6 by axis.", "Only the nearest neighbours are listed, so longer bonds may be left out.", "The remaining notes are on the crystal's structure and ground state.", "In a chromate or an alkali metal's vanadate, the gap in r²SCAN can be too wide, as four were by 15 to 23% in our tests."], "caution": "Some of these results are doubtful; see the notes after them.", "structure": {"cell": {"a": 6.595, "b": 5.872, "c": 8.77, "beta": 103.12}, "sites": [["K", "2e", 0.1865, 0.25, 0.0313], ["K", "2e", 0.2551, 0.25, 0.4996], ["K", "2e", 0.7194, 0.25, 0.223], ["V", "2e", 0.8019, 0.25, 0.709], ["O", "2e", 0.6891, 0.25, 0.5157], ["O", "4f", 0.0485, 0.5161, 0.2425], ["S", "2e", 0.5556, 0.25, 0.8475]], "relaxed_in": "r²SCAN", "starting_structure": "a calculated one from the Materials Project"}, "values": {"host_band_gap_eV": 6.41, "stable_charges": [1, 0], "further_charges_may_be_stable": true, "transition_levels": [{"charges": "+1/0", "above_valence_band_eV": 3.72, "below_conduction_band_eV": 2.69}]}, "ground_state": {"method": "r²SCAN", "program": "our DFT code", "energy_above_hull_meV_per_atom": 0, "magnetic_order": "none"}, "notes_on_the_results": {"notes": ["VASP then ran DD-RSH-CAM on three of the defect's structures and on the perfect cell, with the atoms held. Those are the states that were stable in r²SCAN or might become so, with any other spin that lay lowest in PBEsol but that neither of the two could hold, and the hybrid hasn't tested any other charge. The valence-band top is the perfect cell's highest level, moved by r²SCAN's step from its k-point to the true top, and the gap of 6.4 eV is DD-RSH-CAM's by our DFT code. DD-RSH-CAM's share of exact exchange falls from 100% at short range to 34% at long range, which is the inverse of the crystal's electronic permittivity, and is half way between at 0.4 Å. Where a band edge is made of d levels whose shell isn't full, DD-RSH-CAM's gap can be far too wide: by 1 to 3 eV in the monoxides from MnO to NiO (Liu et al., 2020, J. Phys.: Condens. Matter 32, 015502). In our tests it is 0.7 eV too wide in TiO₂, whose shell is empty, and in LiCoO₂, whose cobalt has no moment, it is 6.5 eV where HSE06 gives 4.2.", "As the Fermi level rises through the gap, the defect's charge goes from +1 to 0. (+1/0) lies 3.72 eV above the valence-band top and 2.69 eV below the conduction-band bottom. No negative state was found to be stable in the gap (though the crossing (0/−1) lies only 0.42 eV inside the conduction band).", "Counting from the valence-band top, the study from r²SCAN's energies, in HSE06's gap of 4.3 eV, has (+1/0) at 2.94 eV. That puts (+1/0) 1.40 eV below HSE06's conduction-band bottom.", "At a charge of +1, it has 3 O at 1.75 Å and 1 S at 2.23 Å, where V had 3 O at 1.69 Å and 1 S at 2.24 Å. At a charge of 0, with one unpaired electron and 84% of the atoms' spin on one Mo, it has 3 O at 1.79 to 1.83 Å and 1 S at 2.33 Å, where V had 3 O at 1.69 Å and 1 S at 2.24 Å.", "At a charge of −1, DD-RSH-CAM leaves a force of 3.0 eV/Å, net of any in the perfect cell, on an atom of a localised state that misses being stable by 0.42 eV, so that state might gain up to some tenths of an eV by relaxing.", "Where Mo has a partly filled d or f shell, its levels are less sure, since its structures and spins come from semilocal functionals, and a hybrid too can misplace such a shell. At a charge of −1 the extra electrons spread widely from each of the search's usual starting structures that settled in PBEsol, whose conduction band lies too low. A DX centre isn't ruled out."]}, "run_times": {"this_property": ["Our DFT code, r²SCAN DFPT permittivity and Born charges with their ground state (16 atoms, 36 k-points, further k-points of its own for the field's response): 12 s on 16 vCPUs (AMD EPYC).", "Our DFT code, RPA@r²SCAN dielectric matrix at one q-point with its ground state (16 atoms, 2 k-points, 1,380 empty bands, 150 eV screening cutoff): 55 s on 16 vCPUs (Intel Xeon).", "Our DFT code, DD-RSH-CAM single point (16 atoms, 18 k-points): 49 s on 16 vCPUs (Intel Xeon).", "Our DFT code, DD-RSH-CAM's screened stand-in single point with band energies (16 atoms, 18 k-points, bands at 3 k-points): 71 s on 16 vCPUs (AMD EPYC).", "Our DFT code, r²SCAN single point (16 atoms, 36 k-points): 10 s on 4 vCPUs (Intel Xeon).", "Our DFT code, HSE06 single point with band energies (16 atoms, 18 k-points, bands at 3 k-points): 74 s on 16 vCPUs (AMD EPYC).", "Our DFT code, r²SCAN single point with band energies (16 atoms, 75 k-points, bands at 4 k-points): 15 s on 4 vCPUs (Intel Xeon).", "Our DFT code, r²SCAN DFPT Γ-point phonons, permittivity and Born charges with their ground state (16 atoms, 36 k-points, further k-points of its own for the field's response): 24 s on 16 vCPUs (AMD EPYC).", "pydefect, finite-size charge corrections, 12 runs: 2 s each on 4 vCPUs, summing to 24 s.", "Its runs, timed or not, include those on the perfect crystal, and the semilocal search for the defect's structures."]}}